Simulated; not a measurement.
{"formula": "Sc3IrGa3Si2", "space_group": "P-62m", "property": "surface energy and work function", "of": {"face": "(1 0 -1 1)", "termination": "half a plane of Ga, with Sc at 0.28 Å beneath it as cut"}, "method": {"name": "r²SCAN on a slab", "program": "dft", "known_error": "In our r²SCAN tests, work functions were 0.2 eV too low on average and up to 0.7 (37 faces of 16 crystals), and five elements' mean surface energies within 21% of measurement; compounds' are untested."}, "notes": ["The surface stress is rough: in our test on one face of a metal, it went from 0.8 to 1.9 N/m with the mesh and the thickness.", "The cut leaves half of one plane on each side, and a face that ends in a whole plane can have very different values.", "The cut breaks 19.5 Sc–Ga (3.01 to 3.13 Å), 13.0 Sc–Si (2.83 Å), 8.7 Sc–Sc (3.43 Å), 6.5 Ir–Ga (2.59 Å), 4.3 Ga–Ga (2.80 Å) and 2.2 Ga–Si (2.54 Å) bonds per nm², for the two new faces together.", "The slab is bare and stoichiometric. A learned potential (PET-OMat) chose its cut and starting positions, from which r²SCAN relaxed it. A reconstruction may have been missed, and no other thickness was tried.", "The values leave out spin–orbit coupling."], "structure": {"cell": {"a": 6.591, "c": 4.04}, "sites": [["Sc", "3f", 0.4159, 0, 0], ["Ir", "1a", 0, 0, 0], ["Ga", "3g", 0.7548, 0, 0.5], ["Si", "2d", "1/3", "2/3", 0.5]], "relaxed_in": "r²SCAN", "starting_structure": "a calculated one from the Alexandria database", "slab": {"atoms": 72, "thickness_A": 13.2, "surface_cell": {"a": 6.59, "b": 13.99, "gamma": 90.0}}}, "values": {"surface_energy_J_per_m2": 1.63, "work_function_eV": 3.5, "tensile_surface_stress_averaged_over_directions_N_per_m": 0.9, "outer_atoms_move_out_from_slab_middle_A": {"Ga": -0.15}}, "ground_state": {"method": "r²SCAN", "program": "dft", "energy_above_hull_meV_per_atom": 9, "magnetic_order": "none"}, "notes_on_the_results": {"notes": ["Another cut of this face gives 1.63 J/m², as the mean of its two sides."]}, "run_times": {"this_property": ["The learned potential PET-OMat, first guess at the structure, which DFT may not use (9 atoms): 12 s on 4 vCPUs (AMD EPYC).", "The learned potential PET-OMat, screening and relaxations of candidate slabs, 3 runs (at most 112 atoms): from 26 s (1 face) to 5.0 min (11 faces) on 16 vCPUs (AMD EPYC), summing to 6.5 min.", "r²SCAN relaxation in a fixed cell, 5 runs (cell with vacuum): from 29 s (27 atoms, 54 k-points, 5 steps) to 3.3 min (72 atoms, 18 k-points, 5 steps) on 16 vCPUs, summing to 8.6 min.", "r²SCAN single point, 7 runs: from 20 s (27 atoms, 81 k-points, cell with vacuum) to 4.1 min (72 atoms, 36 k-points, cell with vacuum) on 16 vCPUs, summing to 13 min.", "r²SCAN single point, 3 runs (9 atoms): from 61 s (1,377 k-points) to 4.2 min (1,260 k-points) on 4 vCPUs (Intel Xeon), summing to 8.1 min.", "Together these used 8.0 vCPU-hours.", "These runs were for 5 cuts of its faces together."]}}